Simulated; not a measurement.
{"formula": "UNF", "space_group": "P4/nmm", "property": "orbital make-up of the electronic states", "method": {"name": "r²SCAN, with Löwdin's projections of the states", "program": "our DFT code", "known_error": "In our tests on 61 crystals, our DFT code and VASP agreed within 0.05 eV on a centre and 1 point on a share nine times in ten, but another choice of orbitals often changes a share by 10 to 60% of itself, and typically moves a centre by 0.1 eV, or by 0.3 for an early metal's d and 0.7 for a metal's p."}, "notes": ["Our DFT code projects the states on free atoms' orbitals, made orthogonal by Löwdin's method, and our own script averages over energy, so counts and shares are approximate.", "A shell's centre is the mean energy of the middle 80% of its filled states, over all its element's atoms, and its marks are the means around their 10% and 90% points. Its count includes its share of the bonds, so a formally empty shell has one too.", "What a shell has below the lowest energy that is counted, as in the 2s bands of N, O and F, is left out, so its count can be short.", "Energies are from the valence-band top, and states are counted down to −12 eV. A shell may have gaps between its marks, so its centre is a mean and needn't be a level. Weight in a distant band can pull a mark far out, and the centre too.", "In reality the 5f states of U are much changed by spin–orbit coupling and by correlation, which are left out, so their figures are only a rough guide.", "The shares of the highest filled and the lowest empty state are means over any states that are degenerate with them. Those within 0.3 eV can differ, since a flatter band nearby can outweigh that state.", "The rest of the states lies in shells that aren't named, such as most elements' outer s, or in no orbital, as between the atoms. Most metals' empty p shells aren't projected on, so their neighbours' counts and shares take in part of that weight.", "The d shell of U is wide enough to take in part of the neighbours' states, so its weight in the filled states can be too high.", "The remaining notes are on the crystal's structure and ground state.", "A partly filled 5f shell has several states in r²SCAN, and a calculation can end in one that is up to 0.1 eV per atom above the lowest, with another gap and another ranking of the magnetic orders. In our tests against measurement, r²SCAN bound U₂N₃ too strongly, by 0.12 to 0.15 eV per atom, though it had UN's formation energy right.", "The ground state's moments on uranium are the spins alone, without the orbital moments that spin–orbit coupling brings. The real moments on uranium, and their order, may be quite different, or they may vanish.", "r²SCAN puts the filled 5f levels of uranium too high and the empty ones too low, so the real gap may be much wider than r²SCAN's, as it was by 1.5 to 2 eV in our tests of three dioxides.", "The ground state's two gaps alone don't show whether spin–orbit coupling has inverted the bands.", "With spin–orbit coupling a gap in r²SCAN is usually too narrow, unless the bands are inverted, so it needn't be nearer the real one than the gap without.", "r²SCAN can choose the wrong magnetic order, or give one to a crystal that really has none."], "structure": {"origin_choice": 2, "cell": {"a": 3.922, "c": 5.737}, "sites": [["U", "2c", 0.25, 0.25, 0.2014], ["N", "2a", 0.75, 0.25, 0], ["F", "2b", 0.75, 0.25, 0.5]], "relaxed_in": "r²SCAN", "starting_structure": "a guess, made by putting other elements into another crystal's structure, and relaxing or resizing it with learned potentials"}, "values": {"filled_shells": {"U 6d": {"electrons_per_atom": 1.5, "centre_eV": -4.53, "lower_mark_eV": -7.3, "upper_mark_eV": -2.5}, "U 5f": {"electrons_per_atom": 2.8, "centre_eV": -0.96, "lower_mark_eV": -4.0, "upper_mark_eV": -0.1}, "N 2p": {"electrons_per_atom": 3.7, "centre_eV": -3.51, "lower_mark_eV": -4.5, "upper_mark_eV": -2.3}, "F 2p": {"electrons_per_atom": 5.5, "centre_eV": -6.78, "lower_mark_eV": -7.5, "upper_mark_eV": -5.6}}, "shares_within_0.3_eV_of_the_valence_band_top_percent": {"U 5f": 93, "U 6d": 3, "F 2p": 2, "N 2p": 1, "the rest": 1}, "shares_within_0.3_eV_of_the_conduction_band_bottom_percent": {"U 5f": 94, "U 6d": 4, "F 2p": 1, "N 2p": 1}, "shares_of_the_highest_filled_state_percent": {"U 5f": 92, "U 6d": 4, "F 2p": 2, "N 2p": 1, "the rest": 1}, "shares_of_the_lowest_empty_state_percent": {"U 5f": 96, "U 6d": 3, "F 2p": 1, "the rest": 1}}, "ground_state": {"method": "r²SCAN", "program": "our DFT code", "energy_above_hull_meV_per_atom": 0, "magnetic_order": "antiferromagnetic"}, "run_times": {"this_property": ["Our DFT code, r²SCAN single point with density of states (12 atoms, 192 k-points, 980-point k-mesh for the density of states, spin-polarised): 26 s on 16 vCPUs (Intel Xeon)."]}}